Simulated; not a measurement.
{"formula": "C7H2F4N2O", "space_group": "P2_1/c", "property": "effective masses", "method": {"name": "r²SCAN+rVV10 without spin–orbit coupling or phonons, as the bare bands' conductivity masses, averaged over each edge's carriers at 300 K", "program": "The DFT code and BoltzTraP2 26.3.1"}, "notes": ["A carrier's mass is the harmonic mean over directions.", "The distance to the next band is the least at one k-point, among the states within 0.1 eV of the edge.", "Values are capped at 50 mₑ. A heavier mass is only rough, and the interpolation's noise can make it far too light.", "Coordinates of k are in the reciprocal axes of the conventional cell.", "The remaining notes are on the crystal's structure and ground state.", "In a crystal of molecules, the gap in r²SCAN+rVV10 was typically 35 to 45% narrower than by G₀W₀ in our tests."], "caution": "Some of these results are doubtful; see the notes after them.", "values": {"electron_mass_mₑ": 0.73, "electron_masses_by_direction_mₑ": {"at 13° from the normal to the ab plane": 0.69, "along b": 0.71, "at 13° from a": 0.8}, "electron_density_of_states_mass_mₑ": 0.71, "effective_density_of_conduction_states_at_300_K_per_cm3": 1.5e+19, "conduction_bottom_at": "Γ", "distance_to_the_next_conduction_band_eV": 0.46, "hole_mass_mₑ": 6.4, "hole_masses_by_direction_mₑ": {"along a": 2.4, "along b": 30, "normal to the ab plane": "over 50"}, "hole_density_of_states_mass_mₑ": 8.5, "effective_density_of_valence_states_at_300_K_per_cm3": 6.3e+20, "valence_top_at": "zone-boundary point k = (0.5, 0, 0)", "distance_to_the_next_valence_band_eV": 0.0}, "structure": {"cell": {"a": 13.468, "b": 4.717, "c": 10.959, "beta": 100.15}, "sites": [["C", "4e", 0.0527, 0.1856, 0.4095], ["C", "4e", 0.2034, 0.5315, 0.9467], ["C", "4e", 0.2033, 0.1833, 0.5349], ["C", "4e", 0.289, 0.6917, 0.9452], ["C", "4e", 0.2882, 0.2415, 0.6217], ["C", "4e", 0.3748, 0.6302, 0.0315], ["C", "4e", 0.3747, 0.0841, 0.619], ["H", "4e", 0.0855, 0.6412, 0.7923], ["H", "4e", 0.0855, 0.0222, 0.0587], ["O", "4e", 0.0356, 0.7499, 0.6376], ["N", "4e", 0.1094, 0.5269, 0.8716], ["N", "4e", 0.1102, 0.1871, 0.0098], ["F", "4e", 0.2907, 0.6012, 0.3622], ["F", "4e", 0.2878, 0.0528, 0.2056], ["F", "4e", 0.4587, 0.721, 0.5326], ["F", "4e", 0.458, 0.1358, 0.7002]], "relaxed_in": "r²SCAN+rVV10", "starting_structure": "a measured one from the Crystallography Open Database"}, "ground_state": {"method": "r²SCAN+rVV10", "program": "dft", "energy_above_hull_meV_per_atom": 234, "magnetic_order": "none"}, "notes_on_the_results": {"notes": ["Holes, whose edge lies at the zone-boundary point k = (0.5, 0, 0): 2.37 mₑ along a, 29.7 along b and 58 normal to the ab plane, with a harmonic mean of 6.36. Their density-of-states mass, with all bands and valleys, is 8.53 mₑ. At the edge's own wavevector, the next band lies 0.05 eV lower. Among the states within 0.1 eV of the edge, that vertical distance falls to zero.", "The remaining notes are on the crystal's structure and ground state.", "Its volume ends 8% smaller than in the measured structure from which it began. The calculation leaves out thermal and zero-point expansion."], "on_the_method": {"known_error": "We have no test on crystals of molecules or on bands as narrow as its holes', whose masses depend strongly on the functional, and whose real carriers often hop as small polarons."}}, "run_times": {"this_property": ["r²SCAN+rVV10 single point with band energies, 5 runs (64 atoms, 16 k-points): from 17 s (bands at 28 k-points) to 3.1 min (bands at 320 k-points) on 16 vCPUs (Intel Xeon), summing to 7.8 min.", "BoltzTraP2, band interpolation and Boltzmann transport (64 atoms, 10 bands, 451 irreducible k-points): 3 s on 4 vCPUs (Intel Xeon).", "Together these used 2.1 vCPU-hours."]}}